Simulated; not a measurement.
{"formula": "CaV2O6", "space_group": "C2/m", "property": "band gap's change with temperature", "method": {"name": "the non-adiabatic theory of Allen, Heine and Cardona, with r²SCAN's electrons and harmonic phonons from displaced atoms in a supercell", "program": "VASP 6.6.1, with our DFT code for the Born charges and the electronic permittivity; UPET 0.3.1 for the learned potentials; phonopy 4.13.0 to test the phonons; and our own scripts for the force constants, the longest polar waves and Fröhlich's estimate", "known_error": "In our tests on tetrahedral group IV, III–V and II–VI semiconductors, 12 slopes near 300 K were typically 12% off measurement, mostly too gentle, and 15 zero-point shifts 40% off (most against the values in Miglio et al., arXiv:2011.12765), mostly too large in size, but other crystals may err far more: in LiH the method missed nearly all of the gap's measured fall from 0 to 300 K."}, "notes": ["The phonons were calculated in one supercell, of 72 atoms and with one wave vector for its electrons, and interpolated to a mesh of 20×20×10, with a correction for longer polar waves.", "A broadening of the levels by 20 meV leaves the polar phonons' part of the slope unsure by about 20%, and usually too steep.", "Each shift, and each change of the cell, is from the static crystal, whose atoms are at rest. A band edge's shift is positive upward in energy. The edges' wave vectors are the ground state's, and a real or warm crystal may order its valleys otherwise. Excitons, spin–orbit coupling and the phonons' anharmonicity are left out.", "Fröhlich's binding, αħω, is what the field of the polar phonons alone would give a carrier at its band edge, and is only for comparison. Its mass is the square of the mean of √m over directions and over the edge's bands, a polar phonon's energy from the edge.", "A band edge's k is in the reciprocal vectors of the cell that is given.", "The remaining notes are on the crystal's structure and ground state.", "In our tests on thirteen oxides of pentavalent V, the gap in r²SCAN was from 13% narrower than the measured one to 30% wider, and more often wider."], "caution": "Some of these results are doubtful; see the notes after them.", "values": {"slope_at_300_K_meV_per_K": null, "zero_point_shift_meV": null, "shift_at_300_K_meV": null}, "structure": {"cell": {"a": 10.114, "b": 3.636, "c": 7.131, "beta": 103.5}, "sites": [["Ca", "2a", 0, 0, 0], ["V", "4i", 0.2362, 0, 0.6712], ["O", "4i", 0.0902, 0, 0.7284], ["O", "4i", 0.246, 0, 0.3964], ["O", "4i", 0.3601, 0, 0.874]], "relaxed_in": "r²SCAN", "starting_structure": "a calculated one from the Materials Project"}, "ground_state": {"method": "r²SCAN", "program": "our DFT code", "energy_above_hull_meV_per_atom": 0, "band_gap_eV": 3.2, "magnetic_order": "none"}, "notes_on_the_results": {"notes": ["No value is given.", "In r²SCAN a phonon branch is imaginary or nearly so between the wave vectors that were calculated.", "Either the crystal is close to a distortion or the interpolation fails, and harmonic averages can't be trusted.", "The run's numbers follow all the same, and may be far off.", "Relaxed again for the vibrations, in the same cell, the atoms move by up to 0.02 Å.", "At a fixed lattice, zero-point motion moves the valence edge (at the zone-boundary point k = (1, 0, 0)) by +358 meV and the conduction edge (at the zone-boundary point k = (0.5, 0.5, 0)) by −417, and so the gap by −774.", "At 300 K these are +483, −493 and −977 meV.", "For comparison, the long-range field of polar phonons alone would bind a hole by 357 meV (α = 5.1, with ⟨√m⟩² = 4.3 electron masses), and an electron by 542 meV (α = 7.9, with ⟨√m⟩² = 10 electron masses).", "That is Fröhlich's αħω, with ε∞ = 3.7, ε₀ = 10.8 and a mean polar phonon of 70 meV.", "The phonons' mean energy is 50 meV.", "The atoms' root mean square displacements along one axis at 0 and 300 K are, in pm: O 6.6 and 13.8; Ca 5.3 and 12.8; V 4.0 and 10.5.", "The crystal distorts, or has imaginary modes at rest or under a slight strain, in the learned potential PET-OMAD, which relaxes the structure in place of DFT.", "The thermal expansion is left out, since in the learned potential PET-MAD, which relaxes the structure in place of DFT, the crystal's phonons, averaged over its pulls and pushes, have an imaginary mode of 53i cm⁻¹.", "It may be unstable, or turn so under a slight strain, but a potential can also invent such a mode.", "Without the expansion there are no totals.", "At a fixed lattice, the gap changes by −1.092 meV/K near 300 K.", "None of these shifts is settled.", "Halving that mesh moves the shifts at 0 and 300 K by 1 and 9 meV, and the slope by 0.02 meV/K.", "Another valley lies close to the conduction edge, and may shift differently.", "An electron couples so strongly that it may well trap itself, which this theory leaves out.", "Some phonons come out imaginary or next to zero from the interpolation, and the imaginary ones are left out.", "A second run, in a wider supercell, could outlast the 20 hours that a run is given here.", "In VASP's runs for the vibrations, the gap between the wave vectors of the ground state's edges is 3.14 eV before any shift.", "The remaining notes are on the crystal's structure and ground state.", "Only estimates put some other structures of this formula higher, so one may still be lower. They rest partly on stored DFT results in our DFT code's r²SCAN and our DFT code's r²SCAN+rVV10, shifted by a fit to the scale of our DFT code's r²SCAN, and partly on a structure that a learned potential relaxed, and DFT didn't."]}, "run_times": {"this_property": ["Our DFT code, r²SCAN single point (9 atoms, 100 k-points): 9 s on 4 vCPUs (Intel Xeon).", "Our DFT code, r²SCAN DFPT permittivity and Born charges with their ground state (9 atoms, 100 k-points, 100-point k-mesh for the density and further k-points of its own for the field's response): 8 s on 16 vCPUs (AMD EPYC).", "The learned potential PET-OMAD, relaxation, and quasi-harmonic phonons in supercells (9-atom unit cell): 83 s on 4 vCPUs (AMD EPYC).", "The learned potential PET-MAD, relaxation, and quasi-harmonic phonons in supercells (9-atom unit cell): 2.0 min on 4 vCPUs (AMD EPYC).", "Our DFT code, r²SCAN single point with band energies, 6 runs (9 atoms, 100 k-points): from 8 s (bands at 17 k-points) to 13 s (bands at 15 k-points) on 4 vCPUs (Intel Xeon), summing to 61 s."]}}